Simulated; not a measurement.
{"formula": "C11H15Cl6NO3", "space_group": "P2_1", "property": "relaxed structure and formation energy", "method": {"name": "r²SCAN+rVV10", "program": "dft", "known_error": "On molecular and organic crystals with hydrogen in our tests, none with a Hubbard U, it put 14 formation energies 0.1 eV per atom below their measured enthalpies, and made volumes 5% too small, on average. Its competing phases and elements may have used any of our builds. Put on one zero, their energies agreed within 0.13 meV per atom in nine of ten, but about one magnetic run in fifty ended in another state."}, "notes": ["The hull is built from a list of measured and predicted phases of these elements, in the same method. Most of those were relaxed by a learned potential and then loosely by DFT, which in a few left the potential's cell as it was.", "The formation energy leaves out zero-point energy, which matters with so much hydrogen, and in our tests those of compounds rich in N–H bonds lay 0.06 to 0.19 eV per atom below their measured enthalpies.", "The cohesive energy is relative to free atoms, and not to free molecules.", "An organic compound can lie far above the hull and still keep, since its bonds change only over high barriers.", "The groups are judged by their atoms' distances, and leave out bonds to metals.", "A label such as C1 counts that element's sites, in the structure's order.", "The formation energy is relative to graphite, H₂ molecules, O₂ molecules, N₂ molecules and Cl₂ molecules.", "Our list of phases has no other structure of this formula, so none was compared.", "In a crystal of molecules, the gap in r²SCAN+rVV10 was typically 35 to 45% narrower than by G₀W₀ in our tests."], "values": {"formation_energy_eV_per_atom": -0.369, "energy_above_hull_meV_per_atom": 224, "cohesive_energy_eV_per_atom": 4.29, "band_gap_eV": 4.03, "gap_is_direct": true, "least_direct_gap_eV": 4.03, "density_g_per_cm3": 1.71, "volume_Å3_per_atom": 11.41, "magnetic_order": "none", "covalent_groups_of_non_metals_per_formula_unit": {"C11H15Cl6NO3": 1}, "dimensions_of_bonding": 0, "is_polar": true, "nearest_neighbours_Å": {"H–N": 1.02, "H–O": 1.02, "C–H": 1.09, "C–O": 1.22, "C–C": 1.5, "C–Cl": 1.78}, "neighbours": {"C1 and C6": "1 C at 1.53 to 1.54 Å and 3 Cl at 1.78 to 1.80 Å", "C2 and C9": "2 H at 1.09 Å (107° apart) and 2 C at 1.50 to 1.54 Å (C–C–C 113°)", "C3 and C7": "1 H at 1.10 Å and 3 C at 1.52 to 1.54 Å", "C4 and C10": "3 H at 1.09 Å and 1 C at 1.52 to 1.53 Å", "C5": "1 O at 1.25 Å, 1 N at 1.34 Å (O–C–N 120°) and 1 C at 1.50 Å", "C8": "2 O at 1.22 and 1.31 Å (125° apart) and 1 C at 1.53 Å", "C11": "1 H at 1.09 Å, 1 N at 1.46 Å and 2 C at 1.53 Å", "H1, H2, H3, H4, H6, H7, H8, H9, H10, H11, H12, H13 and H15": "1 C at 1.09 to 1.10 Å", "H5": "1 N at 1.02 Å, facing 1 O at 1.97 Å (N–H···O 171°)", "H14": "1 O at 1.02 Å, facing 1 O at 1.51 Å (O–H···O 161°)", "O1 and O2": "1 C at 1.22 to 1.25 Å", "O3": "1 H at 1.02 Å and 1 C at 1.31 Å", "N": "1 H at 1.02 Å and 2 C at 1.34 and 1.46 Å (C–N–C 120°)", "Cl1, Cl2, Cl3, Cl4, Cl5 and Cl6": "1 C at 1.78 to 1.80 Å"}, "lowest_mixture_of_other_formulas": [{"formula": "(H3O)Cl", "space_group": "R3m", "share_of_atoms": 0.417, "formation_energy_eV_per_atom": -0.969, "structure_is_from": "the Materials Project"}, {"formula": "C", "share_of_atoms": 0.306}, {"formula": "NH4(HCl)3Cl", "space_group": "R3c", "share_of_atoms": 0.222, "formation_energy_eV_per_atom": -0.674, "structure_is_by_analogy": true}, {"formula": "NH4Cl", "space_group": "P-43m", "share_of_atoms": 0.056, "formation_energy_eV_per_atom": -0.706, "structure_is_from": "the Materials Project"}], "energy_above_that_mixture_meV_per_atom": 224}, "structure": {"cell": {"a": 5.739, "b": 11.057, "c": 13.085, "beta": 98.55}, "sites": [["C", "2a", 0.0207, 0, 0.1849], ["C", "2a", 0.0328, 0.6712, 0.9472], ["C", "2a", 0.0409, 0.6339, 0.8341], ["C", "2a", 0.1167, 0.2158, 0.2406], ["C", "2a", 0.2633, 0.6528, 0.0168], ["C", "2a", 0.2949, 0.6064, 0.4464], ["C", "2a", 0.359, 0.6472, 0.342], ["C", "2a", 0.3914, 0.964, 0.8682], ["C", "2a", 0.4422, 0.5395, 0.283], ["C", "2a", 0.4552, 0.2466, 0.644], ["C", "2a", 0.4837, 0.5713, 0.1736], ["H", "2a", -0.002, 0.2689, 0.0534], ["H", "2a", 0.0556, 0.3085, 0.2271], ["H", "2a", 0.1139, 0.1287, 0.0222], ["H", "2a", 0.1091, 0.1922, 0.3207], ["H", "2a", 0.1125, 0.5543, 0.1206], ["H", "2a", 0.2229, 0.6421, 0.8188], ["H", "2a", 0.194, 0.6829, 0.2996], ["H", "2a", 0.2993, 0.2112, 0.2269], ["H", "2a", 0.3156, 0.4654, 0.2778], ["H", "2a", 0.285, 0.2102, 0.6093], ["H", "2a", 0.3921, 0.0059, 0.6744], ["H", "2a", 0.4001, 0.149, 0.8275], ["H", "2a", 0.4363, 0.2856, 0.7186], ["H", "2a", 0.4675, 0.8002, 0.924], ["H", "2a", 0.497, 0.8199, 0.4043], ["O", "2a", 0.1826, 0.964, 0.877], ["O", "2a", 0.4515, 0.6909, 0.992], ["O", "2a", 0.4649, 0.3722, 0.1112], ["N", "2a", 0.262, 0.5978, 0.1078], ["Cl", "2a", 0.0131, 0.4582, 0.6859], ["Cl", "2a", 0.0783, 0.4876, 0.4287], ["Cl", "2a", 0.1719, 0.4053, 0.9005], ["Cl", "2a", 0.1692, 0.7291, 0.5092], ["Cl", "2a", 0.3154, 0.968, 0.1647], ["Cl", "2a", 0.4554, 0.0528, 0.469]], "relaxed_in": "r²SCAN+rVV10", "before_relaxation": {"source": "a measured one from the Crystallography Open Database", "space_group": "P2_1", "cell": {"a": 5.887, "b": 11.304, "c": 13.23, "beta": 98.19}, "sites": [["C", "2a", 0.0235, 0, 0.1853], ["C", "2a", 0.0272, 0.6624, 0.9491], ["C", "2a", 0.0367, 0.629, 0.8366], ["C", "2a", 0.1168, 0.2122, 0.2349], ["C", "2a", 0.2559, 0.6476, 0.0164], ["C", "2a", 0.2845, 0.6034, 0.4394], ["C", "2a", 0.354, 0.6428, 0.3371], ["C", "2a", 0.3971, 0.9648, 0.8702], ["C", "2a", 0.437, 0.5382, 0.2794], ["C", "2a", 0.4675, 0.2399, 0.6477], ["C", "2a", 0.4757, 0.5665, 0.1703], ["H", "2a", 0.022, 0.244, 0.0477], ["H", "2a", 0.0649, 0.2922, 0.2233], ["H", "2a", 0.086, 0.1131, 0.0246], ["H", "2a", 0.1091, 0.1908, 0.3045], ["H", "2a", 0.1316, 0.568, 0.1239], ["H", "2a", 0.195, 0.6406, 0.824], ["H", "2a", 0.217, 0.6756, 0.295], ["H", "2a", 0.2724, 0.2057, 0.2215], ["H", "2a", 0.325, 0.475, 0.2773], ["H", "2a", 0.3266, 0.2086, 0.6123], ["H", "2a", 0.4202, 0.0093, 0.6831], ["H", "2a", 0.428, 0.1376, 0.828], ["H", "2a", 0.4417, 0.2699, 0.713], ["H", "2a", 0.478, 0.8146, 0.919], ["H", "2a", 0.4791, 0.8027, 0.3917], ["O", "2a", 0.1938, 0.965, 0.8739], ["O", "2a", 0.4344, 0.6883, 0.9916], ["O", "2a", 0.4671, 0.3746, 0.1043], ["N", "2a", 0.2586, 0.5906, 0.1051], ["Cl", "2a", 0.0122, 0.4624, 0.687], ["Cl", "2a", 0.072, 0.4905, 0.4217], ["Cl", "2a", 0.1599, 0.4049, 0.8961], ["Cl", "2a", 0.1665, 0.7225, 0.5017], ["Cl", "2a", 0.3102, 0.9666, 0.1682], ["Cl", "2a", 0.479, 0.0468, 0.4773]]}}, "measured": ["Measured at an unlisted temperature: a = 5.887 Å, b = 11.304 Å, c = 13.230 Å and β = 98.19° (Journal of the American Chemical Society, 2010; COD 4101874). The relaxed volume is 5.8% smaller. In the measured cell, the relaxed fractional coordinates put every atom but H within 0.17 Å of its measured place, and every H within 0.31 Å. A measured place of H is often rough, above all where it was found with X-rays, which hardly see H and put it too near the atom that it is bonded to."], "notes_on_the_results": {"notes": ["DFT reaches this structure both by itself and after a learned potential has taken the relaxation's first steps. No distortion of lower symmetry was looked for, except any that an order of spins or orbitals brings, so the crystal may be unstable against one.", "Its volume ends 6% smaller than in the measured structure from which it began. The calculation leaves out thermal and zero-point expansion.", "The strongest bonds, judged by their lengths, form separate C₁₁H₁₅O₃NCl₆ groups, and the shortest contact between those is H–O at 1.51 Å. Between atoms other than H it is O–O at 2.50 Å.", "No moments survive from a start with parallel spins.", "The band gap is direct, at the zone-boundary point k = (0, 0, 0.5). The conduction bands are as low at a point near k = (0.25, 0, 0.33), to within 0.01 eV. Here k is in the reciprocal axes of the conventional cell."]}, "run_times": {"relaxation_and_ground_state": ["The learned potential PET-MAD, first guess at the structure, which DFT may not use (72 atoms): 52 s on 4 vCPUs (AMD EPYC).", "r²SCAN+rVV10 single point, 2 runs (72 atoms, 12 k-points, spin-polarised): 26 to 48 s each on 16 vCPUs.", "r²SCAN+rVV10 relaxation, 3 runs (72 atoms): from 38 s (48 k-points, 2 steps) to 56 s (8 k-points, 10 steps) on 16 vCPUs, summing to 2.4 min.", "r²SCAN+rVV10 single point with band energies, 2 runs (72 atoms, 12 k-points): 29 s (bands at 34 k-points) and 3.3 min (bands at 63 k-points) on 16 vCPUs.", "Together these used 2.0 vCPU-hours."]}}